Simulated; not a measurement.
{"formula": "MgHgS2", "space_group": "P3m1", "property": "self-trapping of a carrier as a small polaron", "of": {"carrier": "electron"}, "method": {"name": "r²SCAN supercell at one k-point, searched from several distortions in PBEsol, with the carrier's self-interaction avoided by taking its energy from an orbital of the distorted, neutral cell and its forces from a run with a twentieth of it, and corrected for the cell's size", "program": "VASP 6.6.1, with our DFT code for the permittivities, and pydefect 0.10.1 for the correction", "known_error": "In 34 cases in oxides and halides, of which only three were free holes, it agreed with measurement on whether a carrier traps itself."}, "notes": ["A starting distortion around a single atom was calculated for Hg, and for no other element.", "The values leave out spin–orbit coupling."], "caution": "The crystal's structure or ground state is in some doubt; see the notes after the results.", "structure": {"cell": {"a": 4.108, "c": 6.66}, "sites": [["Mg", "1a", 0, 0, 0], ["Hg", "1b", "1/3", "2/3", 0.4892], ["S", "1a", 0, 0, 0.6309], ["S", "1b", "1/3", "2/3", 0.105]], "relaxed_in": "r²SCAN", "starting_structure": "a calculated one from the Open Quantum Materials Database"}, "values": {"trapping_energy_eV": 0.0}, "ground_state": {"method": "r²SCAN", "program": "our DFT code", "energy_above_hull_meV_per_atom": 40, "magnetic_order": "none"}, "notes_on_the_results": {"notes": ["The supercell has 48 atoms, and its images lie 10.6 Å apart. In that cell, at one mean-value k-point, away from Γ, VASP relaxed two starting distortions with PBEsol, in which none bound the electron, and then the likeliest of them with r²SCAN. In r²SCAN, at that k-point, the undistorted cell's lowest empty orbital is 57% on S and 41% on Hg, counting only what lies within spheres about the atoms, which would miss much of it if it is s-like.", "No self-trapped electron was found. Held on a single Hg (one with 4 S neighbours), it costs 0.99 eV more than a free electron at the conduction-band bottom, and is on the verge of spreading out. So the trapping energy is given as 0. A large polaron, wider than the cell, isn't ruled out.", "The remaining notes are on the crystal's structure and ground state.", "Another structure of this formula, one from Alexandria in space group Pna2_1, lies 5 meV per atom below the crystal.", "Without spin–orbit coupling, a narrow gap in r²SCAN of a compound of Sb, Te, Hg or Tl can be too wide as well as too narrow."]}, "run_times": {"this_property": ["Our DFT code, r²SCAN single point (4 atoms, 144 k-points): 5 s on 4 vCPUs (Intel Xeon).", "Our DFT code, r²SCAN DFPT Γ-point phonons, permittivity and Born charges with their ground state (4 atoms, 288 k-points, 1,125-point k-mesh for the density and further k-points of its own for the field's response): 25 s on 16 vCPUs (AMD EPYC).", "pydefect, finite-size charge corrections: 3 s on 4 vCPUs (AMD EPYC)."]}}